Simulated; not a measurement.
{"formula": "Rb2CdPH", "space_group": "P2_1/m", "property": "orbital make-up of the electronic states", "method": {"name": "r²SCAN+rVV10, with Löwdin's projections of the states", "program": "our DFT code", "known_error": "In our tests on 61 crystals, our DFT code and VASP agreed within 0.05 eV on a centre and 1 point on a share nine times in ten, but another choice of orbitals often changes a share by 10 to 60% of itself, and typically moves a centre by 0.1 eV, or by 0.3 for an early metal's d and 0.7 for a metal's p."}, "notes": ["Our DFT code projects the states on free atoms' orbitals, made orthogonal by Löwdin's method, and our own script averages over energy, so counts and shares are approximate.", "A shell's centre is the mean energy of the middle 80% of its filled states, over all its element's atoms, and its marks are the means around their 10% and 90% points. Its count includes its share of the bonds, so a formally empty shell has one too.", "In our tests against measurement (in arXiv:1505.05245 and arXiv:2007.11150), r²SCAN put the d states of Zn and Cd 1.6 to 3.2 eV too high.", "Energies are from the valence-band top, and states are counted down to −12 eV, or −17 for Rb 4p, Cd 4d and P 3p. A shell may have gaps between its marks, so its centre is a mean and needn't be a level. Weight in a distant band can pull a mark far out, and the centre too.", "The shares of the highest filled and the lowest empty state are means over any states that are degenerate with them. Those within 0.3 eV can differ, since a flatter band nearby can outweigh that state.", "These states are calculated without spin–orbit coupling, which would split Rb 4p.", "The remaining notes are on the crystal's structure and ground state.", "The gap in r²SCAN+rVV10 is typically 20 to 30% too narrow, by our tests."], "caution": "Some of these results are doubtful; see the notes after them.", "structure": {"cell": {"a": 7.311, "b": 4.353, "c": 9.49, "beta": 108.99}, "sites": [["Rb", "2e", 0.1644, 0.25, 0.4003], ["Rb", "2e", 0.2268, 0.25, 0.9521], ["Cd", "2e", 0.5376, 0.25, 0.7396], ["P", "2e", 0.6444, 0.25, 0.2938], ["H", "2e", 0.811, 0.25, 0.8224]], "relaxed_in": "r²SCAN+rVV10", "starting_structure": "a calculated one from the Alexandria database"}, "values": {"filled_shells": {"Rb 4p": {"electrons_per_atom": 6.0, "centre_eV": -11.62, "lower_mark_eV": -11.8, "upper_mark_eV": -11.4}, "Cd 4d": {"electrons_per_atom": 10.0, "centre_eV": -8.32, "lower_mark_eV": -8.9, "upper_mark_eV": -7.7}, "P 3p": {"electrons_per_atom": 4.7, "centre_eV": -0.8, "lower_mark_eV": -3.0, "upper_mark_eV": -0.2}, "H 1s": {"electrons_per_atom": 1.6, "centre_eV": -3.17, "lower_mark_eV": -5.6, "upper_mark_eV": -0.8}}, "shares_within_0.3_eV_of_the_valence_band_top_percent": {"P 3p": 89, "Cd 4d": 2, "H 1s": 1, "the rest": 9}, "shares_within_0.3_eV_of_the_conduction_band_bottom_percent": {"P 3p": 6, "H 1s": 1, "the rest": 92}, "shares_of_the_highest_filled_state_percent": {"P 3p": 94, "Cd 4d": 1, "the rest": 5}, "shares_of_the_lowest_empty_state_percent": {"P 3p": 2, "H 1s": 1, "the rest": 97}}, "ground_state": {"method": "r²SCAN+rVV10", "program": "our DFT code", "energy_above_hull_meV_per_atom": 36, "magnetic_order": "none"}, "notes_on_the_results": {"notes": ["The highest energy at which Rb 4p holds most of the states is −11.37 eV, and the next band begins 1.70 eV above that.", "The rest of the states lies in shells that aren't named, such as most elements' outer s, or in no orbital, as between the atoms. At the conduction-band bottom it is so large that the named shells are a poor description. Most metals' empty p shells aren't projected on, so their neighbours' counts and shares take in part of that weight."]}, "run_times": {"this_property": ["Our DFT code, r²SCAN+rVV10 single point with density of states (10 atoms, 72 k-points, 728-point k-mesh for the density of states): 34 s on 16 vCPUs (Intel Xeon)."]}}